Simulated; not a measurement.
{"formula": "CuS", "space_group": "P6_3/mmc", "property": "Raman spectrum", "method": {"name": "harmonic modes at Γ, from force constants by perturbation theory in r²SCAN", "program": "The DFT code, with our own scripts for the modes and their symmetries", "known_error": "In our tests on 8 metals, half of 23 measured Raman lines were met within 2.1%, but three were 13 to 15% off."}, "notes": ["Only a few kinds of bond are examined in naming a mode's motion, so it may also stretch others.", "The lines' areas aren't calculated.", "A negative frequency is an imaginary one.", "The k-points can move a metal's low modes far: in our tests a denser mesh raised one by half in one metal, and made a large imaginary one real in another.", "The remaining notes are on the crystal's structure and ground state.", "A real form can lie above another if it is made at high pressure or temperature. DFT can also misrank two forms, as r²SCAN puts rutile above anatase, and hcp Co above bcc."], "caution": "Some of these results are doubtful; see the notes after them.", "values": {"lines_allowed_by_symmetry": 8, "strongest_line_cm-1": null, "strongest_line_percent_of_area": null, "strongest_line_efficiency_1e-9_per_cm_per_sr": null, "total_efficiency_1e-9_per_cm_per_sr": null, "lines": [{"frequency_cm-1": -10, "symmetry": "E2g", "kinetic_energy_and_motion": "Cu 68%, S 32%"}, {"frequency_cm-1": 64, "symmetry": "E2g", "kinetic_energy_and_motion": "Cu 78%, S 22%"}, {"frequency_cm-1": 66, "symmetry": "E1g", "kinetic_energy_and_motion": "Cu 78%, S 22%"}, {"frequency_cm-1": 147, "symmetry": "A1g", "kinetic_energy_and_motion": "Cu 100%"}, {"frequency_cm-1": 262, "symmetry": "E1g", "kinetic_energy_and_motion": "S 78%, Cu 22%; stretches Cu–S"}, {"frequency_cm-1": 262, "symmetry": "E2g", "kinetic_energy_and_motion": "S 78%, Cu 22%; stretches Cu–S"}, {"frequency_cm-1": 358, "symmetry": "E2g", "kinetic_energy_and_motion": "S 67%, Cu 33%; stretches Cu–S"}, {"frequency_cm-1": 448, "symmetry": "A1g", "kinetic_energy_and_motion": "S 100%; stretches S–S"}], "optical_modes_by_where_symmetry_allows_them": {"Raman": "2A1g + 2E1g + 4E2g", "infrared": "3A2u + 3E1u", "neither Raman nor infrared": "4B1g + 2B2u + 2E2u"}}, "structure": {"cell": {"a": 3.771, "c": 16.34}, "sites": [["Cu", "2c", "1/3", "2/3", 0.25], ["Cu", "4f", "1/3", "2/3", 0.6071], ["S", "2d", "1/3", "2/3", 0.75], ["S", "4e", 0, 0, 0.0643]], "relaxed_in": "r²SCAN", "starting_structure": "a measured one from the Crystallography Open Database"}, "measured": ["The measured highest zone-centre phonon that isn't an LO mode is about 475 cm⁻¹, from oscillations in transient reflectivity, on a single crystal (Bykov et al., Laser & Photonics Reviews, 2021).", "A measured frequency includes anharmonicity, which a harmonic one leaves out, and a mode that the measurement doesn't see can lie higher."], "ground_state": {"method": "r²SCAN", "program": "dft", "energy_above_hull_meV_per_atom": 8, "magnetic_order": "none"}, "notes_on_the_results": {"notes": ["In r²SCAN the crystal has no gap, so any laser would be in resonance.", "The lowest frequency is too near zero to tell whether the crystal would distort, since for such a vibration a real one under 38 cm⁻¹ can't be told from an imaginary one.", "Its harmonic spectrum, by frozen waves, leaves it unsettled whether any mode is imaginary. The lowest came out at 9i cm⁻¹ at Γ.", "The remaining notes are on the crystal's structure and ground state.", "The crystal lies 8 meV per atom above another structure of this formula, one from our own calculations in space group R-3m."]}, "run_times": {"this_property": ["r²SCAN DFPT Γ-point phonons with their ground state (12 atoms, 507 k-points): 12 min on 16 vCPUs (Intel Xeon)."]}}